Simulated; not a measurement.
{"formula": "YZrRu4", "space_group": "F-43m", "property": "optical response and colour of a metal", "method": {"name": "r²SCAN", "program": "dft", "known_error": "In our tests on 21 metals, its reflectance near 633 nm missed the measured one by 4 percentage points in the median, but by 19 to 28 in copper, TiN and AuAl₂, and in an earlier test by 38 in VN."}, "notes": ["The spectrum is that of independent particles, without local fields or spin–orbit coupling. The free electrons' damping isn't calculated, but taken as 0.1 eV. The transitions between bands are smeared by 0.1 eV, and their lifetimes, which would smooth peaks and dips, are left out.", "A reflectance is a flat surface's at normal incidence, and the colour is that of its mirror reflection in daylight. They and ε are means over polarisations. The film is free-standing and has that mean ε, and the sunlight is AM1.5G. The sphere is far smaller than the wavelength, and a value for a range is a mean over photon energy.", "The lowest plasmon is taken as the first energy at which ε₁ rises through zero with an ε₂ under 2, or under 5 if that zero is sharp. The strongest peak of energy loss can lie far higher. Over 8 eV ε₁ often grazes zero, so the plasmon can be many eV wide, and another zero could have counted. Its energy hasn't been tested against measurement."], "values": {"unscreened_plasma_energy_of_free_electrons_eV": 2.88, "lowest_plasmon_eV": 10.38, "interband_onset_eV": null, "reflectance_percent": {"450 nm": 73, "550 nm": 78, "633 nm": 74, "650 nm": 73}, "permittivity_at_633_nm": {"ε1": -19, "ε2": 57}, "interband_ε2": {"0.5 eV": 129, "0.75 eV": 62, "1 eV": 62, "1.25 eV": 62, "1.5 eV": 58, "2 eV": 53, "3 eV": 13, "5 eV": 9.4}, "plasmonic_quality_−ε1/ε2_at_633_nm": 0.33, "colour_CIELAB": {"L*": 90, "a*": -3, "b*": 3, "C*": 4}, "sunlight_absorbed_by_an_opaque_piece_percent": 30, "daylight_through_a_10_nm_film_percent": 8, "absorption_of_a_small_sphere_in_water_um2_per_um3": {"400 to 700 nm": 9.1, "700 to 1350 nm": 2.3}, "mean_interband_ε2_from_800_to_2500_nm": 67}, "structure": {"cell": {"a": 7.411}, "sites": [["Y", "4a", 0, 0, 0], ["Zr", "4c", 0.25, 0.25, 0.25], ["Ru", "16e", 0.6247, 0.6247, 0.6247]], "relaxed_in": "r²SCAN", "starting_structure": "a calculated one from the Alexandria database"}, "ground_state": {"method": "r²SCAN", "program": "dft", "energy_above_hull_meV_per_atom": 82, "magnetic_order": "none"}, "notes_on_the_results": {"notes": ["The mean ε₁ first rises through zero at 0.17 eV, but with an ε₂ of 255 that is too damped to count as a plasmon. The lowest zero that is sharp, or has little loss, is the plasmon at 10.38 eV.", "The mean ε₂ of the transitions between bands is already over 1 at 0.3 eV, the lowest energy that is looked at, so no onset is given. A clear window, in which it stays under 1 just above the plasmon, is looked for only where the plasmon lies under 5 eV.", "The absorption of a small sphere of it in water has no strong, clear peak between 0.5 and 5 eV, but rises to 57 μm² per μm³ by 5 eV. The sphere's plasmon needs ε₁ near −3.5 and a small ε₂."]}, "run_times": {"this_property": ["r²SCAN single point with independent-particle optics (6 atoms, 9×9×9 k-mesh, 106 bands, k·p interpolation between the k-points): 58 s on 4 vCPUs (Intel Xeon)."]}}